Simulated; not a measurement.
{"formula": "Ta5W3", "space_group": "P4/mmm", "property": "phonon spectrum", "method": {"name": "harmonic phonons by finite displacements in r²SCAN", "program": "The DFT code for the forces and phonopy 4.13 for the interpolation, with our own scripts for the force constants and sums", "known_error": "In our tests on crystals that r²SCAN makes metals without moments, the entropy at 298 K was typically 2% from the measured one and at worst 13% too low (13 crystals), the highest optical frequency at Γ, without any longitudinal shift, typically 4% and at worst 14% (14), and the zone's boundary wasn't tested."}, "notes": ["The force constants are from frozen waves at 10 distinct wavevectors, on a superlattice that is at least 12 Å across.", "The electrons are smeared by 0.15 eV, which weakens any anomaly that comes from the Fermi surface.", "The sums over the modes are given whether or not the crystal survives to each temperature, and leave out anharmonicity, thermal expansion and the electrons' part.", "The k-points can move a metal's low modes far: in our tests a denser mesh raised one by half in one metal, and made a large imaginary one real in another.", "An instability that the Fermi surface causes between the calculated wavevectors could be missed, as could a weak one to a uniform strain.", "The Debye temperature is that of a Debye spectrum with the same mean frequency, and can lie far from the usual one, which rests on the sound waves.", "The dispersion's lines are in the reciprocal axes of the conventional cell, and run from Γ up to the wave that doubles the primitive cell. A point with * is interpolated, which is least sure for the lowest branches, and can make a real mode imaginary.", "The values leave out spin–orbit coupling."], "structure": {"cell": {"a": 3.244, "c": 13.003}, "sites": [["Ta", "1a", 0, 0, 0], ["Ta", "2g", 0, 0, 0.244], ["Ta", "2h", 0.5, 0.5, 0.3788], ["W", "1b", 0, 0, 0.5], ["W", "2h", 0.5, 0.5, 0.1248]], "relaxed_in": "r²SCAN", "starting_structure": "a calculated one from the Open Quantum Materials Database"}, "values": {"has_imaginary_modes": false, "highest_frequency_cm-1": 191, "optical_frequencies_at_gamma_cm-1": [39, 39, 49, 49, 104, 112, 112, 114, 114, 115, 169, 169, 172, 174, 175, 175, 182, 184, 184, 190, 190], "frequencies_at_zone_boundary_cm-1": {"Z": [21, 21, 22, 22, 55, 57, 65, 65, 89, 89, 141, 141, 143, 151, 151, 165, 177, 180, 183, 184, 184, 185, 188, 188], "X": [112, 113, 115, 116, 116, 119, 126, 126, 133, 135, 137, 138, 138, 139, 157, 159, 163, 169, 174, 176, 181, 182, 187, 191], "R": [113, 115, 115, 115, 118, 119, 125, 126, 126, 129, 133, 139, 150, 152, 152, 155, 166, 171, 173, 176, 183, 183, 185, 189], "M": [125, 125, 132, 132, 142, 142, 146, 148, 149, 152, 159, 159, 161, 162, 162, 162, 163, 166, 179, 179, 179, 179, 187, 187], "A": [126, 126, 132, 132, 148, 148, 151, 151, 151, 152, 153, 155, 161, 161, 161, 163, 169, 169, 172, 172, 181, 181, 186, 186]}, "dispersion_cm-1": {"(ζ, 0, 0)": {"ζ = 0": [0, 0, 0, 39, 39, 49, 49, 104, 112, 112, 114, 114, 115, 169, 169, 172, 174, 175, 175, 182, 183, 184, 190, 190], "ζ = 1/8*": [22, 24, 54, 55, 58, 59, 65, 108, 117, 118, 119, 120, 120, 160, 163, 170, 174, 175, 177, 180, 183, 183, 188, 188], "ζ = 1/4*": [47, 49, 81, 82, 82, 90, 111, 124, 125, 125, 134, 136, 138, 150, 151, 169, 170, 170, 173, 175, 177, 178, 184, 188], "ζ = 3/8*": [78, 79, 99, 108, 109, 110, 127, 129, 141, 141, 147, 149, 150, 152, 153, 155, 158, 159, 164, 175, 176, 182, 186, 187], "ζ = 1/2": [112, 113, 115, 116, 116, 119, 126, 126, 133, 135, 137, 138, 138, 139, 157, 159, 163, 169, 174, 176, 181, 182, 187, 191]}, "(ζ, ζ, 0)": {"ζ = 0": [0, 0, 0, 39, 39, 49, 49, 104, 112, 112, 114, 114, 115, 169, 169, 172, 174, 175, 175, 182, 183, 184, 190, 190], "ζ = 1/8*": [36, 39, 65, 68, 72, 72, 76, 114, 120, 120, 124, 125, 126, 154, 158, 172, 173, 175, 176, 178, 180, 183, 188, 188], "ζ = 1/4": [82, 87, 100, 101, 106, 109, 130, 131, 131, 136, 137, 137, 141, 152, 154, 163, 170, 172, 173, 173, 179, 185, 186, 187], "ζ = 3/8*": [117, 124, 127, 127, 130, 135, 135, 137, 138, 146, 146, 151, 152, 157, 158, 161, 170, 173, 175, 177, 179, 184, 186, 186], "ζ = 1/2": [125, 125, 132, 132, 142, 142, 146, 148, 149, 152, 159, 159, 161, 162, 162, 162, 163, 166, 179, 179, 179, 179, 187, 187]}, "(0, 0, ζ)": {"ζ = 0": [0, 0, 0, 39, 39, 49, 49, 104, 112, 112, 114, 114, 115, 169, 169, 172, 174, 175, 175, 182, 183, 184, 190, 190], "ζ = 1/8*": [6, 6, 14, 36, 36, 52, 52, 95, 105, 105, 121, 121, 122, 166, 166, 172, 174, 177, 177, 182, 183, 184, 190, 190], "ζ = 1/4*": [11, 11, 28, 32, 32, 57, 57, 83, 98, 98, 129, 129, 132, 161, 161, 170, 175, 180, 180, 181, 183, 185, 189, 189], "ζ = 3/8*": [17, 17, 27, 27, 42, 62, 62, 70, 91, 91, 136, 136, 139, 155, 155, 166, 177, 180, 183, 183, 183, 185, 188, 188], "ζ = 1/2": [21, 21, 22, 22, 55, 57, 65, 65, 89, 89, 141, 141, 143, 151, 151, 165, 177, 180, 183, 184, 184, 185, 188, 188]}}, "density_of_states": {"bin_width_cm-1": 10, "percent_of_modes": [0, 0, 0, 1, 1, 1, 2, 2, 2, 3, 4, 6, 10, 12, 12, 10, 8, 12, 15, 0]}, "mean_frequency_cm-1": 142, "mean_frequency_by_element_cm-1": {"Ta": 141, "W": 145}, "debye_temperature_of_the_mean_frequency_K": 273, "widest_gap_cm-1": 0, "zero_point_energy_meV_per_atom": 26.4, "vibrational_free_energy_meV_per_atom": {"50 K": 26, "100 K": 22, "200 K": 1, "298 K": -31, "600 K": -173, "1000 K": -421}, "vibrational_entropy_J_per_K_mol_atoms": {"50 K": 3.3, "100 K": 12.3, "200 K": 26.6, "298 K": 35.9, "600 K": 53.0, "1000 K": 65.6}, "isochoric_heat_capacity_J_per_K_mol_atoms": {"50 K": 7.9, "100 K": 17.7, "200 K": 22.8, "298 K": 23.9, "600 K": 24.7, "1000 K": 24.9}, "isochoric_specific_heat_at_298_K_J_per_g_K": 0.131, "mean_on_site_force_constant_N_per_m": {"Ta": 224, "W": 240}, "rms_displacement_along_one_axis_at_298_K_Å": {"Ta": 0.059, "W": 0.057}, "rms_displacement_along_one_axis_at_0_K_Å": {"Ta": 0.027, "W": 0.027}, "rms_displacement_by_axis_at_298_K_Å": {"Ta": {"c": 0.057, "perpendicular to c": 0.06}, "W": {"c": 0.058, "perpendicular to c": 0.056}}}, "ground_state": {"method": "r²SCAN", "program": "dft", "energy_above_hull_meV_per_atom": 2, "magnetic_order": "none"}, "notes_on_the_results": {"notes": ["The zone's boundary is listed only where a wave doubles the cell. The softest mode there has 61% of its kinetic energy on Ta and 39% on W, and moves the atoms mostly perpendicular to c.", "The spectrum has no gap wider than 6 cm⁻¹."]}, "run_times": {"this_property": ["r²SCAN single point (8 atoms, 800 k-points): 25 s on 4 vCPUs (Intel Xeon).", "r²SCAN single point, 51 runs: from 17 s (8 atoms, 800 k-points) to 4.2 min (32 atoms, 200 k-points) on 16 vCPUs, summing to 94 min.", "phonopy, phonon spectrum and thermal properties from given force constants (8 atoms): 1 s on 4 vCPUs (AMD EPYC).", "phonopy, phonon density of states from given force constants (8 atoms): 1 s on 4 vCPUs (AMD EPYC).", "phonopy, phonon dispersion from given force constants (8 atoms): 1 s on 4 vCPUs (AMD EPYC).", "Together these used 25 vCPU-hours."]}}